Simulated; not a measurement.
{"formula": "Sc3Mg7", "space_group": "C2/m", "property": "relaxed structure and formation energy", "method": {"name": "r²SCAN", "program": "dft", "known_error": "On alloys and other crystals with few anions or none in our tests, it missed measured formation enthalpies by 0.05 eV per atom and volumes by 1.5% on average. Its competing phases and elements may have used any of our builds. Put on one zero, their energies agreed within 0.13 meV per atom in nine of ten, but about one magnetic run in fifty ended in another state."}, "notes": ["A learned potential took the relaxation's first steps, and DFT finished it. No distortion of lower symmetry was looked for, except any that an order of spins or orbitals brings, so the crystal may be unstable against one.", "The hull is built from a list of measured and predicted phases of these elements, in the same method. Most of those were relaxed by a learned potential and then loosely by DFT, which in a few left the potential's cell as it was.", "In our tests the cohesive energies of 22 transition metals missed by 0.4 eV per atom on average, and a compound carries its elements' errors in proportion.", "The states at the Fermi level are averaged over about 0.1 eV.", "A label such as Sc1 counts that element's sites, in the structure's order.", "The formation energy is relative to hcp Sc (ferromagnetic in r²SCAN, unlike the real metal; the moments lower that metal by about 40 meV per Sc atom) and hcp Mg.", "Our list of phases has no other structure of this formula, so none was compared."], "values": {"formation_energy_eV_per_atom": -0.026, "energy_above_hull_meV_per_atom": 8, "cohesive_energy_eV_per_atom": 2.43, "band_gap_eV": 0.0, "states_at_fermi_level_per_eV_per_atom": 0.7, "unenhanced_sommerfeld_coefficient_mJ_per_K2_per_mol_of_atoms": 1.65, "density_g_per_cm3": 2.22, "volume_Å3_per_atom": 22.85, "magnetic_order": "none", "dimensions_of_bonding": 3, "is_polar": false, "nearest_neighbours_Å": {"Mg–Mg": 3.04, "Sc–Mg": 3.05}, "neighbours": {"Sc1": "12 Mg (2 at 3.08, 6 at 3.11 and 4 at 3.50 Å)", "Sc2": "11 Mg (8 at 3.05 to 3.14 and 3 at 3.53 to 3.55 Å) and 2 Sc at 3.52 Å", "Mg1": "4 Sc (2 at 3.11 and 2 at 3.14 Å) and 8 Mg (4 at 3.16 and 4 at 3.46 Å)", "Mg2": "9 Mg (3 at 3.04 to 3.08 and 6 at 3.56 to 3.70 Å) and 5 Sc (2 at 3.05, 1 at 3.08 and 2 at 3.11 Å)", "Mg3": "8 Mg at 3.04 to 3.16 Å and 5 Sc (2 at 3.50, 1 at 3.53 and 2 at 3.55 Å)", "Mg4": "9 Mg at 3.08 to 3.74 Å and 5 Sc (2 at 3.11 and 3 at 3.12 Å)"}, "lowest_mixture_of_other_formulas": [{"formula": "ScMg3", "space_group": "P6_3/mmc", "share_of_atoms": 0.8, "formation_energy_eV_per_atom": -0.033, "structure_is_from": "the Materials Project"}, {"formula": "ScMg", "space_group": "Pm-3m", "share_of_atoms": 0.2, "formation_energy_eV_per_atom": -0.039, "structure_is_from": "the Materials Project"}], "energy_above_that_mixture_meV_per_atom": 8}, "structure": {"cell": {"a": 15.55, "b": 4.968, "c": 6.215, "beta": 107.86}, "sites": [["Sc", "2a", 0, 0, 0], ["Sc", "4i", 0.2033, 0, 0.7976], ["Mg", "2c", 0, 0, 0.5], ["Mg", "4i", 0.1995, 0, 0.2949], ["Mg", "4i", 0.3958, 0, 0.6111], ["Mg", "4i", 0.4024, 0, 0.1157]], "relaxed_in": "r²SCAN", "before_relaxation": {"source": "a calculated one from the Alexandria database", "space_group": "C2/m", "cell": {"a": 15.545, "b": 4.978, "c": 6.231, "beta": 107.96}, "sites": [["Sc", "2a", 0, 0, 0], ["Sc", "4i", 0.2034, 0, 0.7989], ["Mg", "2c", 0, 0, 0.5], ["Mg", "4i", 0.1998, 0, 0.2956], ["Mg", "4i", 0.3957, 0, 0.6123], ["Mg", "4i", 0.4027, 0, 0.1164]]}}, "notes_on_the_results": {"notes": ["The relaxed crystal is itself among the listed phases, one from Alexandria.", "No lower state came from starting with parallel or opposed spins."]}, "run_times": {"relaxation_and_ground_state": ["The learned potential PET-MAD, first guess at the structure, which DFT may not use (10 atoms): 11 s on 4 vCPUs (Intel Xeon).", "r²SCAN single point, 6 runs (10 atoms): from 10 s (160 k-points, light settings) to 17 s (48 k-points, spin-polarised) on 4 vCPUs (AMD EPYC), summing to 75 s.", "r²SCAN single point, 9 runs: from 7 s (10 atoms, 147 k-points, spin-polarised, light settings) to 52 s (20 atoms, 120 k-points, spin-polarised, light settings) on 16 vCPUs (AMD EPYC), summing to 2.5 min.", "r²SCAN relaxation (10 atoms, 200 k-points, 5 steps): 11 s on 16 vCPUs (AMD EPYC).", "r²SCAN single point with band energies (10 atoms, 200 k-points, bands at 338 k-points): 14 s on 16 vCPUs (AMD EPYC).", "Together these used 53 vCPU-minutes."]}}